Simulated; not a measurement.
{"material": "amorphous BeHfO₃ on GaN", "family": "amorphous insulators on GaN and silicon carbide", "design": {"channel": "GaN", "host": "Be", "guest": "Hf", "share": 0.5, "nitrogen": 0}, "what": "one cell of amorphous BeHfO₃", "formula": "Be23Hf23O69", "method": "Quenched from the melt with the learned potential PET-MAD, which also gave the vibrations, and relaxed with its cell in r²SCAN (our DFT code). The gap with vibrations is from one snapshot, so its difference from the gap at rest is noisy. A gap is at Γ. It passes over one filled level for every 20 anions, and up to as many empty ones that are spread over fewer than ten atoms. The optical permittivity is from r²SCAN in VASP.", "check_against_measurements": {"summary": "Barriers for holes were compared with 18 photoemission values from three groups, mostly of simple oxides on GaN. A change of insulator within one group's values was 0.63 eV off, against 1.03 eV for predicting no change, but among the metal oxides alone it was hardly better than predicting no change. Barriers for electrons failed the same check (1.6 eV off, no better than no change), and oxynitrides, the interface's own dipole and the other properties are unchecked.", "properties": {"barrier for holes": {"bar": "missed, with an error in a change of 0.63 eV, where 0.5 was allowed and predicting no change gives 1.03", "least_change_taken_as_resolved": "0.65 eV"}}, "failed": {"barrier for electrons": "an error in a change of 1.63 eV, against a bar of 0.50 and 1.60 for predicting no change"}}, "known_limit": "Against 12 measured cases on GaN and SiC, ten of this method's conduction edges were within about 0.8 eV, as often high as low. MgO's was about 3 eV too low, and that of an oxide of Al and Ti 1.5 eV too high. So a change in the barrier for electrons between insulators was no better than predicting none.", "caveats": ["By our own rule, a cell is partly crystallised if its cations' strongest Bragg peak is over half a perfect crystal's. Glassy ones have 0.15 to 0.4 of it, and some lie between.", "The hybrid's gaps of these glasses can miss those of real films by about 2 eV either way. Silica's is 9.9 eV against a measured 8.9 (Afanas'ev and Stesmans, 2000), and MgO's barriers on GaN are 2.3 eV for holes and 0.1 for electrons, against a measured 1.2 and 2.8 (Supardan and colleagues, 2019)."], "quench_ps": 13.8, "partly_crystallised": false, "density_g_cm3": 6.798, "optical_permittivity_zz": 3.582, "gap_ev": {"r2scan": 4.74, "hse06": 5.851, "dielectric_dependent_pbe0": 6.894, "dielectric_dependent_pbe0_with_vibrations": 6.411}, "cations": {"Be": {"anions_around": 3.652, "median_bond_angstrom": 1.61}, "Hf": {"anions_around": 6.304, "median_bond_angstrom": 2.093}}, "largest_force_left_ev_angstrom": 0.033, "structure_from_learned_potential": {"lattice_angstrom": [[11.016, 0.0, 0.0], [0.0, 11.016, 0.0], [0.0, 0.0, 11.016]], "sites_fractional": [["Be", 0.7636, 0.7217, 0.7693], ["O", 0.8801, 0.9419, 0.7382], ["O", 0.6928, 0.4795, 0.5082], ["O", 0.41, 0.9681, 0.7983], ["O", 0.6564, 0.0137, 0.7183], ["O", 0.8168, 0.4619, 0.1915], ["Be", 0.1811, 0.5929, 0.0836], ["Be", 0.8215, 0.1261, 0.3713], ["O", 0.6802, 0.6393, 0.2782], ["Hf", 0.3085, 0.7961, 0.1523], ["O", 0.2382, 0.3023, 0.6802], ["O", 0.1207, 0.8963, 0.1412], ["Hf", 0.4917, 0.9873, 0.3513], ["Hf", 0.6219, 0.4976, 0.9014], ["Hf", 0.0813, 0.6423, 0.7984], ["O", 0.9665, 0.9719, 0.5336], ["O", 0.9955, 0.4592, 0.7957], ["Hf", 0.1546, 0.299, 0.0957], ["O", 0.5011, 0.3196, 0.1735], ["O", 0.3277, 0.9245, 0.2859], ["Be", 0.422, 0.6335, 0.751], ["Be", 0.1776, 0.241, 0.3513], ["O", 0.8539, 0.154, 0.8729], ["O", 0.3868, 0.4349, 0.3222], ["Be", 0.4826, 0.1878, 0.5152], ["Be", 0.06, 0.786, 0.2221], ["O", 0.7426, 0.8954, 0.1051], ["O", 0.2698, 0.2488, 0.2377], ["O", 0.4276, 0.6669, 0.2324], ["O", 0.9959, 0.3766, 0.0487], ["O", 0.2721, 0.6557, 0.4604], ["O", 0.3149, 0.6455, 0.042], ["O", 0.0416, 0.2514, 0.2586], ["O", 0.9341, 0.9334, 0.9827], ["Hf", 0.2957, 0.1245, 0.7262], ["Hf", 0.213, 0.9256, 0.4505], ["O", 0.6892, 0.778, 0.6406], ["O", 0.1156, 0.1182, 0.0675], ["O", 0.7668, 0.2642, 0.6956], ["Be", 0.1703, 0.6732, 0.5567], ["Be", 0.0566, 0.4411, 0.931], ["O", 0.1062, 0.8261, 0.8279], ["Hf", 0.5941, 0.1914, 0.7572], ["O", 0.9194, 0.3675, 0.4911], ["O", 0.9202, 0.7708, 0.1792], ["O", 0.1678, 0.6888, 0.2057], ["Hf", 0.7608, 0.7953, 0.2679], ["Be", 0.8609, 0.5376, 0.8247], ["O", 0.5772, 0.8441, 0.2645], ["O", 0.705, 0.8038, 0.8764], ["Be", 0.8754, 0.8559, 0.0779], ["Be", 0.7422, 0.219, 0.9411], ["Hf", 0.0615, 0.9458, 0.6876], ["Hf", 0.0696, 0.371, 0.615], ["O", 0.0942, 0.5816, 0.9689], ["Be", 0.8868, 0.214, 0.7525], ["O", 0.5808, 0.054, 0.1943], ["O", 0.1693, 0.3578, 0.4436], ["Hf", 0.9355, 0.3939, 0.3101], ["Be", 0.7057, 0.5419, 0.1827], ["Be", 0.543, 0.6939, 0.3128], ["O", 0.1492, 0.0608, 0.8188], ["Be", 0.8504, 0.4038, 0.0556], ["O", 0.1666, 0.0933, 0.3768], ["O", 0.4407, 0.7293, 0.6513], ["O", 0.604, 0.9553, 0.4904], ["O", 0.1157, 0.5653, 0.6254], ["O", 0.7791, 0.1153, 0.5005], ["O", 0.2269, 0.4705, 0.1553], ["O", 0.8976, 0.0324, 0.3003], ["O", 0.4385, 0.0911, 0.6096], ["O", 0.5219, 0.6743, 0.4508], ["O", 0.4874, 0.5036, 0.7148], ["O", 0.428, 0.4628, 0.9572], ["O", 0.7153, 0.5762, 0.7585], ["O", 0.64, 0.3217, 0.8768], ["Hf", 0.3335, 0.401, 0.8075], ["O", 0.645, 0.1042, 0.9362], ["Hf", 0.7752, 0.9816, 0.8877], ["Hf", 0.2211, 0.5153, 0.3487], ["Hf", 0.4282, 0.5006, 0.1481], ["O", 0.5673, 0.2703, 0.5838], ["O", 0.0662, 0.8709, 0.3462], ["Hf", 0.1191, 0.9559, 0.9652], ["Hf", 0.7403, 0.306, 0.5254], ["O", 0.8246, 0.8397, 0.4261], ["O", 0.0023, 0.2231, 0.6791], ["O", 0.604, 0.5333, 0.0872], ["O", 0.2029, 0.0326, 0.5975], ["O", 0.1955, 0.3603, 0.9248], ["O", 0.762, 0.251, 0.326], ["O", 0.4202, 0.2354, 0.8135], ["O", 0.803, 0.4911, 0.9485], ["Be", 0.4132, 0.9248, 0.9324], ["Be", 0.5789, 0.7785, 0.929], ["O", 0.2939, 0.9026, 0.9989], ["O", 0.4643, 0.1748, 0.3767], ["Hf", 0.6085, 0.6026, 0.5989], ["O", 0.3878, 0.8789, 0.4952], ["Be", 0.6016, 0.9252, 0.1229], ["O", 0.1403, 0.8069, 0.5857], ["Be", 0.3763, 0.6077, 0.9276], ["Be", 0.3993, 0.7231, 0.5044], ["Hf", 0.5067, 0.908, 0.6461], ["Be", 0.9454, 0.9182, 0.4067], ["O", 0.4999, 0.6713, 0.8804], ["O", 0.0408, 0.5294, 0.3273], ["O", 0.292, 0.5912, 0.8063], ["O", 0.7708, 0.2727, 0.0676], ["Be", 0.4011, 0.2884, 0.2849], ["Hf", 0.7802, 0.9464, 0.5784], ["O", 0.9049, 0.6772, 0.7903], ["Hf", 0.647, 0.222, 0.1821], ["Hf", 0.0655, 0.0525, 0.2356], ["O", 0.5179, 0.8735, 0.0158]]}, "structure_after_r2scan": {"lattice_angstrom": [[10.931, 0.117, -0.139], [0.117, 10.652, 0.121], [-0.139, 0.121, 11.367]], "sites_fractional": [["Be", 0.7561, 0.7335, 0.7714], ["O", 0.8794, 0.9594, 0.7318], ["O", 0.7113, 0.4986, 0.518], ["O", 0.4108, 0.9626, 0.8027], ["O", 0.6521, 0.0374, 0.7263], ["O", 0.8277, 0.4868, 0.1877], ["Be", 0.1901, 0.5954, 0.0779], ["Be", 0.8194, 0.1277, 0.3606], ["O", 0.6623, 0.6079, 0.2917], ["Hf", 0.3071, 0.8029, 0.1523], ["O", 0.2403, 0.304, 0.6807], ["O", 0.1203, 0.8891, 0.1399], ["Hf", 0.4913, 0.9749, 0.3559], ["Hf", 0.6213, 0.4987, 0.904], ["Hf", 0.0763, 0.6438, 0.7941], ["O", 0.9714, 0.96, 0.5289], ["O", 0.9841, 0.4735, 0.8174], ["Hf", 0.1565, 0.2952, 0.0934], ["O", 0.5046, 0.3007, 0.1648], ["O", 0.3243, 0.9115, 0.2949], ["Be", 0.4228, 0.6329, 0.7555], ["Be", 0.1883, 0.2324, 0.3431], ["O", 0.8498, 0.1708, 0.8577], ["O", 0.3937, 0.4167, 0.3143], ["Be", 0.4747, 0.1908, 0.5054], ["Be", 0.061, 0.7767, 0.2255], ["O", 0.7309, 0.8584, 0.1211], ["O", 0.2733, 0.2298, 0.2273], ["O", 0.4076, 0.6464, 0.2491], ["O", 0.0004, 0.3938, 0.0599], ["O", 0.268, 0.6629, 0.4675], ["O", 0.3234, 0.6534, 0.0421], ["O", 0.0506, 0.2484, 0.2541], ["O", 0.92, 0.9254, 0.9915], ["Hf", 0.2968, 0.121, 0.7307], ["Hf", 0.2081, 0.9154, 0.4607], ["O", 0.6836, 0.7896, 0.646], ["O", 0.0967, 0.118, 0.0663], ["O", 0.7651, 0.2789, 0.6703], ["Be", 0.1665, 0.6621, 0.5615], ["Be", 0.0525, 0.4551, 0.9406], ["O", 0.0988, 0.8315, 0.8325], ["Hf", 0.5907, 0.2193, 0.721], ["O", 0.9235, 0.3646, 0.4649], ["O", 0.922, 0.759, 0.1903], ["O", 0.1742, 0.6812, 0.2048], ["Hf", 0.7586, 0.7627, 0.2768], ["Be", 0.8576, 0.5531, 0.8324], ["O", 0.5716, 0.8215, 0.2776], ["O", 0.6939, 0.8193, 0.8725], ["Be", 0.8655, 0.8416, 0.0878], ["Be", 0.7499, 0.234, 0.9388], ["Hf", 0.0606, 0.9507, 0.6899], ["Hf", 0.0846, 0.363, 0.5813], ["O", 0.103, 0.5942, 0.9665], ["Be", 0.886, 0.2309, 0.7378], ["O", 0.5793, 0.0378, 0.2048], ["O", 0.1869, 0.3449, 0.4339], ["Hf", 0.95, 0.4011, 0.2941], ["Be", 0.6972, 0.5327, 0.1855], ["Be", 0.5312, 0.676, 0.3246], ["O", 0.1475, 0.0655, 0.8207], ["Be", 0.853, 0.4258, 0.0573], ["O", 0.1678, 0.0851, 0.3802], ["O", 0.4428, 0.7294, 0.6565], ["O", 0.6027, 0.9643, 0.4995], ["O", 0.1111, 0.5492, 0.6265], ["O", 0.7834, 0.1194, 0.4887], ["O", 0.2362, 0.4668, 0.147], ["O", 0.9017, 0.0311, 0.2997], ["O", 0.4428, 0.1064, 0.616], ["O", 0.514, 0.6674, 0.4608], ["O", 0.4896, 0.497, 0.7226], ["O", 0.4271, 0.4592, 0.9576], ["O", 0.7117, 0.5838, 0.7654], ["O", 0.6456, 0.3189, 0.8639], ["Hf", 0.3259, 0.3994, 0.8138], ["O", 0.6791, 0.1031, 0.9923], ["Hf", 0.7781, 0.9942, 0.8838], ["Hf", 0.244, 0.5321, 0.3334], ["Hf", 0.4328, 0.4864, 0.1442], ["O", 0.5645, 0.2867, 0.5517], ["O", 0.0683, 0.8606, 0.3464], ["Hf", 0.1078, 0.959, 0.966], ["Hf", 0.7439, 0.3173, 0.5007], ["O", 0.8179, 0.8384, 0.423], ["O", 0.0019, 0.2294, 0.6655], ["O", 0.6018, 0.5333, 0.0859], ["O", 0.2061, 0.0288, 0.6033], ["O", 0.1934, 0.3552, 0.927], ["O", 0.7579, 0.2495, 0.3048], ["O", 0.4251, 0.2355, 0.8125], ["O", 0.7996, 0.5167, 0.9547], ["Be", 0.4071, 0.9269, 0.9368], ["Be", 0.5758, 0.7828, 0.9332], ["O", 0.2883, 0.9216, 0.0035], ["O", 0.4512, 0.1624, 0.3767], ["Hf", 0.6076, 0.6031, 0.609], ["O", 0.3885, 0.884, 0.5053], ["Be", 0.5971, 0.9107, 0.1325], ["O", 0.137, 0.7949, 0.6036], ["Be", 0.3765, 0.6097, 0.9293], ["Be", 0.3978, 0.7257, 0.5155], ["Hf", 0.5119, 0.9131, 0.6532], ["Be", 0.9438, 0.9125, 0.4017], ["O", 0.5003, 0.6719, 0.8814], ["O", 0.0598, 0.5308, 0.3333], ["O", 0.2916, 0.5966, 0.8075], ["O", 0.7754, 0.2996, 0.0589], ["Be", 0.4048, 0.2695, 0.2779], ["Hf", 0.7841, 0.9502, 0.5717], ["O", 0.8991, 0.6947, 0.7858], ["Hf", 0.6561, 0.2019, 0.1526], ["Hf", 0.0685, 0.0473, 0.2368], ["O", 0.5098, 0.8684, 0.0244]]}, "run_times": ["r²SCAN and HSE06 on the channel's crystal in our DFT code (4 atoms): 11 s on 16 vCPUs (Intel Xeon).", "melt, quench and vibrations of the glass with PET-MAD, 6 runs (115 atoms): 3,082 to 3,896 s each on 4 vCPUs (AMD EPYC).", "r²SCAN relaxation of the glass in our DFT code, 6 runs (115 atoms): 161 to 520 s each on 16 vCPUs (AMD EPYC, Intel Xeon).", "levels of the glass in our DFT code, once with HSE06 and twice with dielectric-dependent PBE0, 6 runs (115 atoms): 367 to 739 s each on 16 vCPUs (AMD EPYC, Intel Xeon).", "melt and quench of the insulator on the channel with PET-MAD, 10 runs (297 atoms): 761 to 1,941 s each on 16 vCPUs (AMD EPYC, Intel Xeon).", "r²SCAN relaxation of the stack in our DFT code, 10 runs (387 atoms): 468 to 1,566 s each on 16 vCPUs (AMD EPYC, Intel Xeon)."]}